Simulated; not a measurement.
{"formula": "Ca3Al3SbSi2O14", "space_group": "P321", "property": "band gap under pressure", "method": {"name": "r²SCAN, from cells of slightly less and more volume with the shape and atoms relaxed, at 0 K", "program": "dft", "known_error": "In our tests of r²SCAN on nine mostly stiff crystals without moments, the gap's dE/d ln V was on average 1.0 eV from the measured one and its dE/dP 7 meV per GPa, though a soft crystal's error per GPa can be many times that."}, "notes": ["The slopes leave out spin–orbit coupling, which can change them.", "The remaining notes are on the crystal's structure and ground state.", "The gap in r²SCAN is typically 20 to 30% too narrow, by our tests."], "values": {"gap_slope_with_pressure_meV_per_GPa": 46.2, "gap_slope_with_log_volume_eV": -5.38, "least_direct_gap_slope_with_log_volume_eV": -5.02, "hydrostatic_bulk_modulus_GPa": 117}, "structure": {"cell": {"a": 8.019, "c": 4.92}, "sites": [["Ca", "3e", 0.4254, 0, 0], ["Al", "3f", 0.7441, 0, 0.5], ["Sb", "1a", 0, 0, 0], ["Si", "2d", "1/3", "2/3", 0.4586], ["O", "2d", "1/3", "2/3", 0.7836], ["O", "6g", 0.0928, 0.227, 0.7608], ["O", "6g", 0.1562, 0.6849, 0.323]], "relaxed_in": "r²SCAN", "starting_structure": "a calculated one from the Materials Cloud three-dimensional crystals database, as copied in the data set Massive Atomic Diversity"}, "ground_state": {"method": "r²SCAN", "program": "dft", "energy_above_hull_meV_per_atom": 3, "band_gap_eV": 4.89, "band_gap_with_spin_orbit_eV": 4.89, "magnetic_order": "none"}, "notes_on_the_results": {"notes": ["With 2% less and more volume (steps of 0.02 in ln V), and the shape and atoms relaxed, the pressure changes by +2.43 and −2.24 GPa, which is a bulk modulus of 117 GPa. Each 1% of volume changes a by 0.40% and c by 0.21%.", "The r²SCAN gap changes by +107 meV when squeezed and by −109 meV when stretched, so dE/d ln V is −5.38 eV and dE/dP is 46.2 meV per GPa.", "The least direct gap changes by +97 meV when squeezed and by −103 meV when stretched, so its dE/d ln V is −5.02 eV and its dE/dP is 43.0 meV per GPa."]}, "run_times": {"this_property": ["r²SCAN relaxation in a fixed cell, 5 runs (23 atoms, 180 k-points): from 15 s (3 steps) to 25 s (5 steps) on 16 vCPUs (AMD EPYC), summing to 97 s.", "r²SCAN single point with band energies, 3 runs (23 atoms, 36 k-points, bands at 16 k-points): 16 to 18 s each on 4 vCPUs (AMD EPYC), summing to 51 s.", "Together these used 29 vCPU-minutes."]}}